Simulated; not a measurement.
{"formula": "Cs3WF6", "space_group": "P4/mnc", "property": "a calculation that gave no result", "of": {"calculation": "magnetocrystalline anisotropy", "settings": {"functional": "r2SCAN", "self-consistent": false}}, "method": {"name": "magnetocrystalline anisotropy, for the crystal as relaxed in r²SCAN+U (U = 3 eV on W)", "program": "dft"}, "notes": ["The remaining notes are on the crystal's structure and ground state.", "The gap in r²SCAN+U may be too narrow, but a U on Mo or W can also open a gap in a crystal that is really a metal.", "The magnetic orders were compared without spin–orbit coupling, which is strong on W, and can change which is lowest.", "r²SCAN+U can choose the wrong magnetic order, or give one to a crystal that really has none."], "caution": "The crystal's structure or ground state is in some doubt; see the notes after the results.", "structure": {"cell": {"a": 6.723, "c": 9.898}, "sites": [["Cs", "2a", 0, 0, 0], ["Cs", "4d", 0, 0.5, 0.25], ["W", "2b", 0, 0, 0.5], ["F", "4e", 0, 0, 0.289], ["F", "8h", 0.2225, 0.363, 0]], "relaxed_in": "r²SCAN+U (U = 3 eV on W)", "starting_structure": "a calculated one from the Alexandria database"}, "ground_state": {"method": "r²SCAN+U", "program": "dft", "energy_above_hull_meV_per_atom": 11, "magnetic_order": "ferromagnetic", "kind_of_order_is_decided_in_this_method": false}, "notes_on_the_results": {"notes": ["The anisotropy is not settled, since the spins' response to spin–orbit coupling could not be solved in second variation. Self-consistent runs, which don't need that response, weren't made.", "The remaining notes are on the crystal's structure and ground state.", "The lowest calculated mixture of competing phases rests on the fitted energy of W, with which that metal's compounds are usually off by 0.1 eV for each of its atoms, and seldom by over 0.3. Alloys and other metal-rich compounds of W are left out in r²SCAN+U, and one of them might lower the mixture.", "The magnetic order is undecided, since the lowest states are too close to rank with confidence.", "The gap depends on the order: in r²SCAN+U and on the same k-points, another state, with opposed spins and no net moment, has a gap that is 0.11 eV wider."]}, "run_times": {"this_calculation": ["r²SCAN single point with force-theorem magnetic anisotropy, stopped by an error (20 atoms, 32 k-points, spin-polarised): 46 s on 16 vCPUs (Intel Xeon).", "r²SCAN single point (20 atoms, 32 k-points, spin-polarised): 71 s on 4 vCPUs (Intel Xeon).", "pymatgen, Ewald sums of magnetic dipoles: 1 s on 4 vCPUs (AMD EPYC).", "Together these used 17 vCPU-minutes."]}}